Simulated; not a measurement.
{"material": "Al0.75Sc0.25N with Si on 6.25% of the cation sites and compensating vacancies on 2.08% of the cation sites, as a (0001) film at -3% biaxial strain", "series": ["Al0.75Sc0.25N with 3 X on cation sites and 1 cation vacancy, in a cell of 48 formula units, as a film at -3% strain: the element X changes", "Al0.75Sc0.25N with 3 Si on cation sites and 1 cation vacancy, in a cell of 48 formula units, as a film: the strain changes"], "method": "Plane-wave PAW DFT in our DFT code, with static nuclei, in a neutral periodic cell of 48 formula units, Al32Sc12Si3N48. Structures were searched with the learned potential PET-MAD, which also proposed the steps, and relaxed on r²SCAN+rVV10's forces at the k-point (¼, ¼, ¼). Values in r²SCAN, PBEsol and LDA are each relaxed again in that functional, on its own lattice, and HSE06's are single points on the r²SCAN+rVV10 structures. Energies, gaps and charges are taken on four k-points that include Γ, after a search for lower electronic states, which also tries spin in the main method, and in the others if the gap is narrow. A gap is between the last filled and the first empty level there, a defect's included. The smooth cutoff is centred at 570 eV, or 510 eV in HSE06. The film is a bulk cell with no surfaces, whose plane is held at this strain from the same composition's stress-free wurtzite phase (positive is tensile). Its height is free. The cations are in one fixed quasi-random arrangement. Coordinations are Hoppe's effective ones, with their weighted bond lengths. The dopants' and vacancies' sites aren't searched again in the reversed state, so it can differ in energy. Uniform reversal is a climbing elastic band on which the columns of atoms along c are held in step. The atoms are otherwise free. A barrier is its top over the starting state. That top wasn't tested for a second unstable direction, so a lower way may lie beside it. The polarisation is half the charge that a reversal moves along c, by Berry phases. Those phases, and the images' and the reversed state's energies, are at (¼, ¼, ¼). The steepest slope is the field along c at which the band's own path would run downhill throughout. Nothing is relaxed in a field, so it only estimates the intrinsic coercive field. Real films switch by nuclei and moving walls, at lower fields. The free path holds no atoms, and its barrier depends on the cell's size. It was searched with PET-MAD, on which its way between the saddles rests. The other methods have only the saddle that is highest in the main one.", "known_errors": ["The checks against measurements give mean differences, for r²SCAN+rVV10 unless another method is named. Our marks were set beforehand. A value's is in brackets, and changes between compositions or stresses have to be within 50% of their size, with 80% going the right way.", "The polarisation, against the remanent one of AlScN, AlBN, AlYN, AlGdN, GaScN and ZnMgO films: 7% off on 15 values (mark 10%); the changes are 37% off; 6 of 6 go the right way. This met our marks.", "The steepest slope of a uniform reversal's energy against its polarisation, in stress-free cells, against alloy films' coercive fields: 4.0 times as large on 9 values (mark 50%). This missed our marks. In clamped AlScN it's 6 times. Films switch by nuclei and moving walls.", "That slope's relative changes, against those of coercive fields: the changes are 39% off; 12 of 14 go the right way. This met our marks.", "Barriers have no measured values. Other dopants weren't checked, nor the effects of vacancies.", "VASP's r²SCAN+rVV10 differs by 1% on 6 barriers (of 228 meV per formula unit on average).", "In undoped crystals, on 24 barriers (of 409 meV per formula unit on average), the differences from the RPA are 3% for r²SCAN+rVV10, 4% for r²SCAN, 8% for PBEsol, 4% for LDA and 2% for HSE06.", "The free path is searched twice, the second time harder, and the lower sound one is kept. ", "Our DFT code warns that the Berry phases' mesh is coarse, but 2×2×4 k-points changed 7 polarisations by 0.2% at most.", "Another quasi-random arrangement of the dopants changed 12 uniform barriers by 4% on average, and 19 meV per formula unit at most."], "starting_state": {"r²SCAN+rVV10": {"a_A": 3.116, "c_A": 5.128, "c_over_a": 1.646, "mean_u": 0.381, "least_and_most_buckling_of_a_column_A": [0.08, 0.78], "volume_per_cation_site_A3": 21.56, "by_element": {"Al": {"coordination": 3.9, "bond_A": 1.874, "bader_charge_e": 2.5}, "Sc": {"coordination": 4.0, "bond_A": 2.049, "bader_charge_e": 1.87}, "Si": {"coordination": 3.9, "bond_A": 1.755, "bader_charge_e": 3.15}, "N": {"coordination": 3.6, "bond_A": 1.888, "bader_charge_e": -2.33}}, "mean_stress_in_the_plane_GPa": -11.8}, "gap_eV": {"r²SCAN+rVV10": 3.05, "HSE06": 3.86}}, "uniform_reversal": {"by the layered hexagonal structure": {"motion": "Each buckled layer flattens, and buckles the other way.", "barrier_meV_per_formula_unit": {"r²SCAN+rVV10": 492.9, "r²SCAN": 496.5, "PBEsol": 452.0, "LDA": 458.9, "HSE06": 490.2}, "polarisation_uC_per_cm2": {"r²SCAN+rVV10": 132.7, "r²SCAN": 132.6, "PBEsol": 132.1, "LDA": 133.9}, "steepest_slope_as_a_field_there_and_back_MV_per_cm": {"r²SCAN+rVV10": [39.5, 40.1], "r²SCAN": [40.0, 40.5], "PBEsol": [36.1, 36.7], "LDA": [37.3, 37.9]}, "reversed_state's_energy_meV_per_formula_unit": {"r²SCAN+rVV10": -2.2, "r²SCAN": -1.8, "PBEsol": -2.8, "LDA": -3.3}, "r²SCAN+rVV10": {"anions'_mean_travel_against_the_cations_A": 1.226, "effective_charge_of_an_anion_over_that_travel_e": -2.91, "images": {"charge_switched_uC_per_cm2": [0.0, 4.1, 13.1, 31.6, 60.8, 95.5, 132.6, 170.9, 205.3, 233.0, 251.3, 260.8, 265.4], "energy_meV_per_formula_unit": [0.0, 12.1, 55.6, 147.6, 297.4, 437.0, 492.6, 435.2, 300.4, 159.0, 63.4, 13.4, -2.2], "largest_force_left_eV_per_A": 0.08}}, "top": {"r²SCAN+rVV10": {"a_A": 3.116, "c_A": 4.723, "c_over_a": 1.516, "mean_u": 0.4998, "least_and_most_buckling_of_a_column_A": [-0.01, 0.07], "volume_per_cation_site_A3": 19.86, "by_element": {"Al": {"coordination": 3.2, "bond_A": 1.787, "bader_charge_e": 2.51}, "Sc": {"coordination": 3.9, "bond_A": 1.992, "bader_charge_e": 1.85}, "Si": {"coordination": 3.3, "bond_A": 1.657, "bader_charge_e": 3.15}, "N": {"coordination": 3.0, "bond_A": 1.805, "bader_charge_e": -2.33}}, "mean_stress_in_the_plane_GPa": -42.1}, "gap_eV": {"r²SCAN+rVV10": 2.5, "HSE06": 3.29}}}}, "lowest_free_path_found": {"search": "PET-MAD relaxed 10 paths, towards 1 reversed state. The one that was kept, by its r²SCAN+rVV10 top, began as the route by the layered hexagonal structure, taken by single columns. It has 23 high summits in PET-MAD, of which r²SCAN+rVV10 refined 1.", "barrier_meV_per_formula_unit": {"r²SCAN+rVV10": 66.8, "r²SCAN": 60.9, "PBEsol": 67.3, "LDA": 72.0, "HSE06": 60.2}, "r²SCAN+rVV10": {"barrier_eV_per_cell": 3.21, "barrier_over_the_lowest_uniform_one": 0.14, "columns_at_the_top": {"under a fifth of the way": 8, "on their way": 2, "over four fifths of the way": 14}}, "top": {"r²SCAN+rVV10": {"a_A": 3.116, "c_A": 5.303, "c_over_a": 1.702, "mean_u": 0.5312, "least_and_most_buckling_of_a_column_A": [-0.81, 0.86], "volume_per_cation_site_A3": 22.29, "by_element": {"Al": {"coordination": 3.9, "bond_A": 1.868, "bader_charge_e": 2.5}, "Sc": {"coordination": 4.0, "bond_A": 2.054, "bader_charge_e": 1.88}, "Si": {"coordination": 3.9, "bond_A": 1.747, "bader_charge_e": 3.17}, "N": {"coordination": 3.6, "bond_A": 1.882, "bader_charge_e": -2.33}}, "mean_stress_in_the_plane_GPa": -10.0}, "gap_eV": {"r²SCAN+rVV10": 2.9, "HSE06": 3.71}}}, "changes": {"from": "Al0.75Sc0.25N with Si on 6.25% of the cation sites and compensating vacancies on 2.08% of the cation sites, as a (0001) film at 0% biaxial strain", "the barrier to uniform reversal by the layered hexagonal structure, in meV per formula unit": {"r²SCAN+rVV10": 207.6, "r²SCAN": 202.5, "PBEsol": 207.3, "LDA": 216.6, "HSE06": 205.3, "methods_agree_on_the_sign": "yes"}, "the barrier on the lowest free path found, in meV per formula unit": {"r²SCAN+rVV10": -4.4, "r²SCAN": -8.6, "PBEsol": 0.0, "LDA": 2.7, "HSE06": -8.5, "methods_agree_on_the_sign": "no"}, "the polarisation that reverses by the layered hexagonal structure, in μC/cm²": {"r²SCAN+rVV10": 16.1, "r²SCAN": 15.7, "PBEsol": 16.7, "LDA": 17.4, "methods_agree_on_the_sign": "yes"}}, "r²SCAN+rVV10_structure_at_the_top_by_the_layered_hexagonal_structure": {"cell_A": [[9.348, 0.0, 0.0], [0.0, 10.794, 0.0], [0.0, 0.0, 9.447]], "fractional_positions": {"Al": "0.9984 0.0090 0.9753; 0.1499 0.2515 0.9512; 0.9983 0.1641 0.2303; 0.1683 0.4138 0.1972; 0.9994 0.9988 0.4657; 0.1532 0.2529 0.4916; 0.9847 0.1672 0.7110; 0.1581 0.4155 0.7328; 0.9889 0.4955 0.9554; 0.1679 0.9222 0.2167; 0.9959 0.5008 0.4758; 0.1619 0.7477 0.4762; 0.9938 0.6620 0.7210; 0.1653 0.9219 0.7229; 0.3207 0.1746 0.2359; 0.5023 0.2507 0.4508; 0.3353 0.4947 0.9793; 0.5046 0.7380 0.9594; 0.5017 0.9234 0.2197; 0.5034 0.7446 0.4740; 0.5121 0.9130 0.7206; 0.8209 0.2525 0.9918; 0.6613 0.1555 0.2430; 0.6757 0.9948 0.4762; 0.8297 0.2499 0.4496; 0.6718 0.1661 0.7065; 0.8294 0.7458 0.9455; 0.8428 0.9148 0.2261; 0.6596 0.4926 0.4167; 0.8341 0.7463 0.4884; 0.6750 0.6607 0.7095; 0.8423 0.9169 0.7139", "Sc": "0.1574 0.7560 0.9588; 0.3464 0.0126 0.9727; 0.4956 0.2822 0.0371; 0.3378 0.9990 0.4719; 0.3331 0.1732 0.7202; 0.5152 0.4178 0.7184; 0.3309 0.6573 0.2121; 0.3396 0.4809 0.4364; 0.3307 0.6630 0.7151; 0.6790 0.0021 0.9676; 0.8471 0.4161 0.2234; 0.6706 0.6766 0.2247", "Si": "0.0064 0.6728 0.2111; 0.8340 0.4146 0.7102; 0.6633 0.5020 0.0153", "N": "0.0020 0.0025 0.2261; 0.1530 0.2520 0.2190; 0.9919 0.1642 0.4768; 0.1491 0.4125 0.4670; 0.0019 0.0043 0.7152; 0.1412 0.2544 0.7245; 0.9827 0.1719 0.9650; 0.1571 0.4188 0.9630; 0.0211 0.5221 0.2130; 0.1513 0.7572 0.2095; 0.9990 0.6635 0.4888; 0.1571 0.9099 0.4599; 0.9885 0.4917 0.7196; 0.1494 0.7581 0.7254; 0.9840 0.6554 0.9444; 0.1633 0.9349 0.9796; 0.3349 0.0062 0.2256; 0.4968 0.2359 0.2515; 0.3250 0.1829 0.4816; 0.5220 0.4098 0.4944; 0.3394 0.9871 0.7195; 0.5140 0.2420 0.7206; 0.3236 0.1919 0.9731; 0.5160 0.4461 0.9435; 0.3424 0.4750 0.1986; 0.4935 0.7638 0.2191; 0.3309 0.6698 0.4633; 0.5183 0.9076 0.4829; 0.3206 0.4875 0.7201; 0.5179 0.7463 0.7155; 0.3371 0.6607 0.9649; 0.5098 0.8998 0.9576; 0.6743 0.9912 0.2212; 0.8283 0.2346 0.2300; 0.6691 0.1599 0.4701; 0.8323 0.4179 0.4491; 0.6790 0.0010 0.7225; 0.8284 0.2623 0.7135; 0.6569 0.1790 0.9789; 0.8209 0.4198 0.9840; 0.6571 0.4935 0.2074; 0.8602 0.7520 0.2231; 0.6704 0.6595 0.4557; 0.8383 0.9112 0.4708; 0.7019 0.5054 0.7247; 0.8315 0.7520 0.7122; 0.6724 0.6572 0.9783; 0.8554 0.9042 0.9695"}}, "run_times": ["one route's r²SCAN+rVV10 relaxations and elastic bands in our DFT code, with starts and steps from PET-MAD (95 atoms): 1,123 s on 8 vCPUs (AMD EPYC 9755).", "a search for paths with PET-MAD, and its r²SCAN+rVV10 saddles in our DFT code, 2 runs (95 atoms): 2,019 to 7,107 s each on 16 vCPUs (Intel Xeon 6975P-C, Intel Xeon Platinum 8259CL).", "r²SCAN+rVV10 single points in our DFT code, with a search for lower electronic states and Bader charges (95 atoms): 553 s on 8 vCPUs (AMD EPYC 9755).", "the phases, bands and saddle relaxed again in r²SCAN, in our DFT code, with steps from PET-MAD (95 atoms): 683 s on 8 vCPUs (AMD EPYC 9755).", "r²SCAN single points in our DFT code, with a search for lower electronic states (95 atoms): 312 s on 8 vCPUs (AMD EPYC 9755).", "the phases, bands and saddle relaxed again in PBEsol, in our DFT code, with steps from PET-MAD (95 atoms): 496 s on 8 vCPUs (AMD EPYC 9755).", "PBEsol single points in our DFT code, with a search for lower electronic states (95 atoms): 45 s on 8 vCPUs (AMD EPYC 9755).", "the phases, bands and saddle relaxed again in LDA, in our DFT code, with steps from PET-MAD (95 atoms): 495 s on 8 vCPUs (AMD EPYC 9755).", "LDA single points in our DFT code, with a search for lower electronic states (95 atoms): 50 s on 8 vCPUs (AMD EPYC 9755).", "HSE06 single points in our DFT code, with a search for lower electronic states (95 atoms): 26 s on one H100.", "r²SCAN+rVV10 single points in our DFT code, with a search for lower electronic states and Berry phases (95 atoms): 430 s on 8 vCPUs (AMD EPYC 9755).", "r²SCAN single points in our DFT code, with a search for lower electronic states and Berry phases (95 atoms): 397 s on 8 vCPUs (AMD EPYC 9755).", "PBEsol single points in our DFT code, with a search for lower electronic states and Berry phases (95 atoms): 126 s on 8 vCPUs (AMD EPYC 9755).", "LDA single points in our DFT code, with a search for lower electronic states and Berry phases (95 atoms): 102 s on 8 vCPUs (Intel Xeon 6975P-C)."]}